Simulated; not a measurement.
{"formula": "Sr3Rh3Zn", "space_group": "Cmcm", "property": "electric field gradients and quadrupole couplings", "method": {"name": "r²SCAN", "program": "dft", "known_error": "In our tests on 74 crystals, 83 quadrupole couplings of various elements lay typically 10% from the measured ones, and within 25% four times in five, though small ones can be far off."}, "notes": ["The gradients are for atoms at rest. Vzz is the tensor's principal value of largest size. A coupling is the size of eQVzz/h, for the isotope's tabulated quadrupole moment Q (Stone, IAEA, INDC(NDS)-0833, 2021). A site's number counts its element's sites in the structure's order."], "caution": "Some of these results are doubtful; see the notes after them.", "structure": {"cell": {"a": 4.339, "b": 11.024, "c": 13.82}, "sites": [["Sr", "4c", 0, 0.0042, 0.25], ["Sr", "8f", 0, 0.2791, 0.6062], ["Rh", "4c", 0, 0.3152, 0.25], ["Rh", "8f", 0, 0.4343, 0.0862], ["Zn", "4a", 0, 0, 0]], "relaxed_in": "r²SCAN", "starting_structure": "a calculated one from the Alexandria database"}, "values": {"sites": {"Sr1": {"Vzz_1e21_V_per_m2": -1.2, "asymmetry": 0.15, "isotope": "87Sr", "quadrupole_coupling_size_MHz": 8.87, "highest_NQR_line_MHz": 1.47}, "Sr2": {"Vzz_1e21_V_per_m2": -6.63, "asymmetry": 0.72, "isotope": "87Sr", "quadrupole_coupling_size_MHz": 48.9, "highest_NQR_line_MHz": 7.8}, "Rh1": {"Vzz_1e21_V_per_m2": 4.7, "asymmetry": 0.42}, "Rh2": {"Vzz_1e21_V_per_m2": 8.08, "asymmetry": 0.74}, "Zn": {"Vzz_1e21_V_per_m2": 8.39, "asymmetry": 0.92, "Vzz_axis": "at 90° to its shortest bond (to Rh)", "isotope": "67Zn", "quadrupole_coupling_size_MHz": 24.7, "highest_NQR_line_MHz": 6.63}}}, "ground_state": {"method": "r²SCAN", "program": "dft", "energy_above_hull_meV_per_atom": 0, "magnetic_order": "none"}, "notes_on_the_results": {"notes": ["At Sr1, Sr2, Rh1 and Rh2, a coarser mesh of k-points may change the gradient by up to a quarter, or by 0.04 × 10²¹ V/m² where it is small.", "Where the asymmetry is near 1, Vzz's sign and axis say little."]}, "run_times": {"this_property": ["r²SCAN single point with electric field gradients, 2 runs (14 atoms): 19 s (288 k-points) and 28 s (648 k-points) on 16 vCPUs (AMD EPYC)."]}}